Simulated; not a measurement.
{"formula": "Cd3BeS4", "space_group": "I-42m", "property": "point defect", "of": {"defect": "In on Cd's site", "site": ["Cd", "4d", 0, 0.5, 0.25]}, "method": {"name": "HSE06 supercell at one k-point, with the atoms held where r²SCAN left them after a search in PBEsol, and corrected for its size", "program": "VASP 6.6.1, with our DFT code for the band gap and the permittivities, and pydefect 0.10.1 for the correction"}, "notes": ["Charges from +1 to −1 were calculated, in a supercell of 48 atoms whose images lie 10.5 Å apart. There, at one mean-value k-point, away from Γ, VASP relaxed twelve defect structures with PBEsol, and then, with r²SCAN, the best at each charge that the defect held. A relaxation stops, often at its first step in the second functional, once it is predicted to gain under 4 meV more in the first or 8 meV in the second, and that gain is counted. One that runs out of steps may have up to 50 meV left. The size correction (after Kumagai and Oba) uses a static permittivity of 8.9 to 9.2 by axis. Of two sites it is on the one that is lowest at a charge of +1, by 0.11 eV in PBEsol. Its other charges were started only there, and on another site its levels may differ.", "Only the nearest neighbours are listed, so longer bonds may be left out.", "The remaining notes are on the crystal's structure and ground state.", "The gap in r²SCAN is typically 20 to 30% too narrow, by our tests."], "caution": "Some of these results are doubtful; see the notes after them.", "structure": {"cell": {"a": 5.634, "c": 11.119}, "sites": [["Cd", "2a", 0, 0, 0], ["Cd", "4d", 0, 0.5, 0.25], ["Be", "2b", 0, 0, 0.5], ["S", "8i", 0.2186, 0.2186, 0.3887]], "relaxed_in": "r²SCAN", "starting_structure": "a calculated one from the Alexandria database"}, "values": {"host_band_gap_eV": 2.71, "stable_charges": [1, 0], "further_charges_may_be_stable": true, "transition_levels": [{"charges": "+1/0", "above_valence_band_eV": 2.67, "below_conduction_band_eV": 0.04, "kind": "shallow donor"}]}, "ground_state": {"method": "r²SCAN", "program": "our DFT code", "energy_above_hull_meV_per_atom": 32, "magnetic_order": "none"}, "notes_on_the_results": {"notes": ["VASP then ran HSE06 on four of the defect's structures and on the perfect cell, with the atoms held. Those are the states that were stable in r²SCAN or might become so, and the hybrid hasn't tested any other charge. The valence-band top is the perfect cell's highest level, moved by r²SCAN's step from its k-point to the true top, and the gap of 2.7 eV is HSE06's by our DFT code.", "As the Fermi level rises through the gap, the defect's charge goes from +1 to 0. (+1/0) is shallow: no deeper state of its electron was found, and a hydrogen-like model with a calculated band mass of 0.21 free-electron masses binds it by roughly 0.035 eV. No negative state was found to be stable in the gap (but no starting structure put a second electron into the first one's distortion).", "Counting from the valence-band top, the study from r²SCAN's energies, in the same gap, has (+1/0) at 2.60 eV. That study's energy at a charge of 0 isn't plain r²SCAN's, whose self-interaction tends to spread a carrier. The trapped electron's energy is taken from its orbital, as calculated in the same structure without that carrier. Not all of that study's levels are settled.", "At a charge of +1, it has 4 S at 2.49 Å, where Cd had 4 S at 2.53 Å.", "A shallow level's depth isn't the hybrid's own, since the model takes its mass and permittivity from the study in r²SCAN. HSE06 often makes so wide a gap too narrow, by a few tenths of an eV or, in the widest, by over 2 eV, so levels may lie further from one edge or both than is given, and one just inside the true gap may be missed."], "on_the_method": {"known_error": "Twenty donors' levels were 0.13 eV from measured ones on average, but the eight deeper than 0.1 eV were 0.3 off and the worst 1.2."}}, "run_times": {"this_property": ["Our DFT code, r²SCAN single point (8 atoms, 75 k-points): 5 s on 4 vCPUs (AMD EPYC 9R45).", "Our DFT code, HSE06 single point with band energies (8 atoms, 75 k-points, bands at 2 k-points): 43 s on 16 vCPUs (Intel Xeon).", "Our DFT code, r²SCAN single point with band energies (8 atoms, 5×5×5 k-mesh, bands at 4 k-points): 8 s on 4 vCPUs (Intel Xeon Platinum 8175M).", "Our DFT code, r²SCAN DFPT Γ-point phonons, permittivity and Born charges with their ground state (8 atoms, 5×5×5 k-mesh, further k-points of its own for the field's response): 28 s on 16 vCPUs (AMD EPYC).", "pydefect, finite-size charge corrections, 19 runs: 2 to 3 s each on 4 vCPUs, summing to 51 s.", "Its runs, timed or not, include those on the perfect crystal, and the semilocal search for the defect's structures."]}}